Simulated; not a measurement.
{"formula": "Ca3Sb2Te2S4", "space_group": "R-3m", "property": "refractive index and optical absorption", "method": {"name": "r²SCAN+rVV10 by independent particles, moved to HSE06's gap, without excitons, local fields, phonons or spin–orbit coupling", "program": "dft", "known_error": "In our tests on 54 crystals with direct gaps over 1.2 eV, it missed the refractive index measured below the gap by 3% on average, while Abbe numbers were about a quarter too high, and absorption near the edge was often only half the measured."}, "notes": ["Local fields would lower the index and the absorption most for light polarised perpendicular to its layers. In our tests on four layered semiconductors, that index less the one within the layers was 0.2 to 0.6 too high, so a large birefringence may be half the real one, and a small one many times too small or of the wrong sign. If p, d or f levels of Sb and Te form a band edge, spin–orbit coupling mixes them, which can brighten a weak or forbidden transition, though not one that parity forbids, and can shrink the spread between polarisations.", "The onsets share the error of HSE06's gap. In our tests on 150 semiconductors to which it gave 1 to 4 eV, HSE06 missed the measured gap by 0.3 eV on average, and was up to about 1 eV too narrow in ionic ones.", "The remaining notes are on the crystal's structure and ground state.", "The gap in r²SCAN+rVV10 is typically 20 to 30% too narrow, by our tests.", "With spin–orbit coupling a gap in r²SCAN+rVV10 is usually too narrow, so it needn't be nearer the real one than the gap without."], "caution": "Some of these results are doubtful; see the notes after them.", "structure": {"cell": {"a": 4.083, "c": 60.004}, "sites": [["Ca", "3a", 0, 0, 0], ["Ca", "6c", 0, 0, 0.2794], ["Sb", "6c", 0, 0, 0.4433], ["Te", "6c", 0, 0, 0.1939], ["S", "6c", 0, 0, 0.0804], ["S", "6c", 0, 0, 0.3603]], "relaxed_in": "r²SCAN+rVV10", "starting_structure": "a calculated one, made by putting other elements into a structure from the Materials Project or the Crystallography Open Database and relaxing it with the learned potential PET-OMat"}, "values": {"refractive_index_at_long_wavelengths": 3.21, "electronic_permittivity": 10.3, "refractive_index_at_589_nm": 4.0, "refractive_index_at_589_nm_by_polarisation": {"across c": 4.22, "along c": 3.55}, "birefringence_at_long_wavelengths": 0.183, "birefringence_at_589_nm": 0.669, "abbe_number": null, "onset_of_direct_absorption_at_1_per_μm_eV": 1.76, "onset_above_band_gap_eV": 0.22, "onset_of_direct_absorption_at_10_per_μm_eV": 2.02, "direct_absorption_at_589_nm_per_μm": 14, "efficiency_of_an_ideal_solar_cell_0.5_μm_thick_by_direct_absorption_percent": 25.7}, "ground_state": {"method": "r²SCAN+rVV10", "program": "dft", "energy_above_hull_meV_per_atom": 31, "magnetic_order": "none"}, "notes_on_the_results": {"notes": ["Every transition is moved up by 0.24 eV, which makes the least direct gap 1.54 eV, as in HSE06. That is also its band gap.", "The transition across r²SCAN+rVV10's least direct gap, at Γ, is weak: its Kane energy 2|p|²/m is 0.67 eV, as a mean over polarisations (0.00 across c and 2.0 along c). The first transition at that point whose mean Kane energy is 1 eV or more lies 0.42 eV higher.", "Some polarisation reaches 1 per μm at 1.61 eV, and at 1.81 eV all of them do, a spread of 0.19 eV. By axis, it is first reached at 1.81 eV across c and 1.61 eV along c.", "Up to 9 eV, the mean ε₂, smoothed, has peaks of 18 at 3.5 eV, 18 at 4.3 eV and 5.0 at 6.5 eV.", "Light of 589 nm lies above the direct gap, so the index there is the real part of a complex one, which we haven't tested and which can change fast with the wavelength. The mean index rises by 0.0665 from 656 to 486 nm, for an Abbe number of 45.0, which doesn't count, since the crystal absorbs at or near those wavelengths.", "Sunlight (AM1.5G) offers 27.6 mA/cm² above the band gap of 1.54 eV, of which a film 500 nm thick on a mirror, with no reflection at its front, absorbs 22.5. With only the radiative loss of a perfect absorber with that gap, a film's efficiency would be 25.7%.", "Spin–orbit coupling, which is left out, narrows the least direct gap by 0.30 eV, and may move the onsets by as much. A solar cell's efficiency could be far from this one.", "The remaining notes are on the crystal's structure and ground state.", "The crystal's relaxation moved far from the starting structure."]}, "run_times": {"this_property": ["HSE06 single point with band energies (11 atoms, 64 k-points, bands at 2 k-points): 36 s on 16 vCPUs (AMD EPYC).", "r²SCAN+rVV10 single point with independent-particle optics, 2 runs (11 atoms, 64 k-points): 32 s (1 k-point for the optics, 33 empty bands) and 3.0 min (68 empty bands) on 4 vCPUs (AMD EPYC).", "Together these used 24 vCPU-minutes."]}}